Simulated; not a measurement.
{"formula": "Ca2Bi2Se5", "space_group": "P-3m1", "property": "point defect", "of": {"defect": "Ca on Bi's site"}, "method": {"name": "HSE06 supercell at one k-point, with the atoms held where r²SCAN+rVV10 left them after a search in PBEsol, and corrected for its size", "program": "VASP 6.6.1, with our DFT code for the band gap and the permittivities, and pydefect 0.10.1 for the correction"}, "notes": ["Charges from +1 to −1 were calculated, in a supercell of 63 atoms whose images lie 11.0 Å apart. There, at one mean-value k-point, away from Γ, VASP relaxed nine defect structures with PBEsol, and then, with r²SCAN+rVV10, the best at each charge that the defect held. A relaxation stops, often at its first step in the second functional, once it is predicted to gain under 4 meV more in the first or 8 meV in the second, and that gain is counted. One that runs out of steps may have up to 50 meV left. The size correction (after Kumagai and Oba) uses a static permittivity of 12 to 37 by axis.", "Only the nearest neighbours are listed, so longer bonds may be left out.", "A shallow level's depth isn't the hybrid's own, since the model takes its mass and permittivity from the study in r²SCAN.", "The remaining notes are on the crystal's structure and ground state.", "The ground state's two gaps alone don't show whether spin–orbit coupling has inverted the bands.", "Without spin–orbit coupling, the gap in r²SCAN+rVV10 of a compound of Pb, Bi or Po can be far wider than the real one, as it is in PbTe and Bi₂Te₃.", "With spin–orbit coupling a gap in r²SCAN+rVV10 is usually too narrow, unless the bands are inverted, so it needn't be nearer the real one than the gap without."], "structure": {"cell": {"a": 4.163, "c": 16.638}, "sites": [["Ca", "2d", "1/3", "2/3", 0.1027], ["Bi", "2c", 0, 0, 0.3227], ["Se", "1a", 0, 0, 0], ["Se", "2d", "1/3", "2/3", 0.4147], ["Se", "2d", "1/3", "2/3", 0.7955]], "relaxed_in": "r²SCAN+rVV10", "starting_structure": "a calculated one, made by putting other elements into a structure from the Materials Project or the Crystallography Open Database and relaxing it with the learned potential PET-OMat"}, "values": {"host_band_gap_eV": 1.44, "stable_charges": [0, -1], "transition_levels": [{"charges": "0/-1", "above_valence_band_eV": 0.01, "below_conduction_band_eV": 1.43, "kind": "shallow acceptor"}]}, "ground_state": {"method": "r²SCAN+rVV10", "program": "our DFT code", "energy_above_hull_meV_per_atom": 15, "magnetic_order": "none"}, "notes_on_the_results": {"notes": ["VASP then ran HSE06 on three of the defect's structures and on the perfect cell, with the atoms held. Those are the states that were stable in r²SCAN or might become so, and the hybrid hasn't tested any other charge. The valence-band top is the perfect cell's highest level, moved by r²SCAN's step from its k-point to the true top, and the gap of 1.4 eV is HSE06's by our DFT code. These values leave out spin–orbit coupling, which narrows the ground state's gap by 0.69 eV.", "As the Fermi level rises through the gap, the defect's charge goes from 0 to −1. (0/−1) is shallow: no deeper state of its hole was found, and a hydrogen-like model with a calculated band mass of 0.59 free-electron masses binds it by roughly 0.013 eV. No positive state was found to be stable in the gap (though the crossing (+1/−1) lies only 0.06 eV inside the valence band).", "Counting from the valence-band top, the study from r²SCAN+rVV10's energies, in the same gap, has (0/−1) shallow, about 0.013 eV from the valence-band top by a hydrogen-like model.", "At a charge of −1, it has 6 Se at 2.94 to 3.00 Å, where Bi had 6 Se at 2.85 to 3.11 Å."], "on_the_method": {"known_error": "This sort of defect wasn't checked systematically, but donors' levels deeper than 0.1 eV were 0.3 eV from measured ones on average, and anion vacancies' 0.5 eV."}}, "run_times": {"this_property": ["Our DFT code, r²SCAN single point, 2 runs (9 atoms): 6 s (36 k-points) and 13 s (225 k-points) on 4 vCPUs (AMD EPYC).", "Our DFT code, r²SCAN single point with band energies, 2 runs (9 atoms, 36 k-points): 7 s (bands at 5 k-points) and 18 s (bands at 59 k-points) on 4 vCPUs (AMD EPYC).", "Our DFT code, HSE06 single point (9 atoms, 98 k-points): 47 s on 16 vCPUs (AMD EPYC).", "Our DFT code, r²SCAN single point with band energies (9 atoms, 98 k-points, bands at 4 k-points): 9 s on 4 vCPUs (AMD EPYC).", "Our DFT code, r²SCAN DFPT Γ-point phonons, permittivity and Born charges with their ground state (9 atoms, 144 k-points, further k-points of its own for the field's response): 55 s on 16 vCPUs (AMD EPYC).", "pydefect, finite-size charge corrections, 13 runs: 2 to 3 s each on 4 vCPUs (AMD EPYC), summing to 34 s.", "Its runs, timed or not, include those on the perfect crystal, and the semilocal search for the defect's structures."]}}